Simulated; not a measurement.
{"formula": "C32H26O6", "space_group": "P-1", "property": "Bader charges", "method": {"name": "r²SCAN+rVV10, with Bader's analysis of the density", "program": "our DFT code", "known_error": "In our tests on over 100 crystals, our DFT code's and VASP's mean charges of an element differed by 0.01 e in the median, and by about 0.3 e at most, in perchlorates, where our DFT code's match a calculation with all the electrons."}, "notes": ["Sites are numbered by element in the order of the structure's list, and are given only where an element's atoms differ by 0.05 e or more.", "A Bader charge is not an oxidation state: in a salt it's usually smaller, and in an alloy it also counts how the atoms share the space.", "Our own script averages the atoms' charges, and gives any maximum of the density on a bond between two like atoms of a non-metal or metalloid to those atoms.", "The remaining notes are on the crystal's structure and ground state.", "In a crystal of molecules, the gap in r²SCAN+rVV10 was typically 35 to 45% narrower than by G₀W₀ in our tests."], "structure": {"cell": {"a": 7.352, "b": 8.17, "c": 10.553, "alpha": 68.69, "beta": 74.6, "gamma": 87.7}, "sites": [["C", "2i", 0.0226, 0.3403, 0.3739], ["C", "2i", 0.0375, 0.2928, 0.5103], ["C", "2i", 0.1192, 0.2523, 0.2873], ["C", "2i", 0.156, 0.1606, 0.5595], ["C", "2i", 0.1661, 0.1066, 0.7068], ["C", "2i", 0.1841, 0.8432, 0.914], ["C", "2i", 0.2325, 0.1166, 0.338], ["C", "2i", 0.2286, 0.6705, 0.9711], ["C", "2i", 0.2365, 0.9307, 0.7674], ["C", "2i", 0.2574, 0.0739, 0.4735], ["C", "2i", 0.3111, 0.0592, 0.1248], ["C", "2i", 0.3265, 0.5841, 0.8838], ["C", "2i", 0.3376, 0.8479, 0.6779], ["C", "2i", 0.3817, 0.6722, 0.7375], ["C", "2i", 0.399, 0.9466, 0.5218], ["C", "2i", 0.475, 0.5797, 0.2994], ["H", "2i", 0.0418, 0.6458, 0.4188], ["H", "2i", 0.0661, 0.5548, 0.6665], ["H", "2i", 0.1006, 0.2873, 0.1824], ["H", "2i", 0.1028, 0.9079, 0.9816], ["H", "2i", 0.1656, 0.0694, 0.1175], ["H", "2i", 0.1836, 0.6006, 0.0844], ["H", "2i", 0.394, 0.1824, 0.0552], ["H", "2i", 0.3574, 0.448, 0.9299], ["H", "2i", 0.3715, 0.9516, 0.0936], ["H", "2i", 0.3769, 0.5886, 0.2355], ["H", "2i", 0.4043, 0.612, 0.3911], ["H", "2i", 0.4225, 0.8549, 0.4664], ["H", "2i", 0.4005, 0.3302, 0.7628], ["O", "2i", 0.1051, 0.1963, 0.779], ["O", "2i", 0.322, 0.0163, 0.2654], ["O", "2i", 0.4726, 0.5969, 0.6452]], "relaxed_in": "r²SCAN+rVV10", "starting_structure": "a measured one from the Crystallography Open Database"}, "values": {"mean_charges_e": {"C": 0.17, "H": 0.06, "O": -1.17}, "charges_of_unlike_sites_e": {"C1": -0.03, "C2": -0.02, "C3": -0.04, "C4": -0.03, "C5": 0.98, "C6": -0.04, "C7": 0.53, "C8": -0.04, "C9": -0.04, "C10": 0.01, "C11": 0.47, "C12": -0.04, "C13": 0.01, "C14": 0.54, "C15": 0.05, "C16": 0.45, "H1": 0.07, "H2": 0.07, "H3": 0.06, "H4": 0.09, "H5": 0.05, "H6": 0.06, "H7": 0.02, "H8": 0.05, "H9": 0.05, "H10": 0.03, "H11": 0.06, "H12": 0.07, "H13": 0.06}, "mean_basin_volumes_Å3": {"C": 9.5, "H": 6.4, "O": 15.3}}, "ground_state": {"method": "r²SCAN+rVV10", "program": "our DFT code", "energy_above_hull_meV_per_atom": 215, "magnetic_order": "none"}, "notes_on_the_results": {"notes": ["The remaining notes are on the crystal's structure and ground state.", "Its volume ends 6% smaller than in the measured structure from which it began. The calculation leaves out thermal and zero-point expansion."]}, "run_times": {"this_property": ["Our DFT code, r²SCAN+rVV10 single point with Bader charges (64 atoms, 72 k-points): 45 s on 16 vCPUs (Intel Xeon)."]}}